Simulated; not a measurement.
{"material": "Cmcm Pd₃Te₂(010) on Pm-3m LiTl(100)", "family": "joints between two conductors", "design": {"substrate": "LiTl", "film": "Pd3Te2", "fit": 1}, "method": "One abrupt interface between two stoichiometric slabs in vacuum, at 0 K, with the film strained to the substrate. Indices are on the axes of each space group's standard setting. Each crystal was relaxed beforehand in r²SCAN+rVV10 in VASP. The learned potential PET-MAD ranked its faces and endings, and with D3 chose the arrangement, and but for magnetic metals and some other magnets set the film's thinning and inner displacements and each slab's far face, which DFT holds as they are. r²SCAN+rVV10 in our DFT code (PAW, 480 eV, dipole correction) relaxed up to 6 Å on each side of the interface, and the same atoms of each slab alone, for up to three pairs of endings. The values are those of the pair with the highest work of separation less the cost of its two cuts, which is the potential's less what the bare slabs gain in DFT.", "check_against_measurements": {"summary": "The works were compared with published values for 30 pairs. The 6 pairs of solid elements, whose values rest on estimated surface energies, were 0.27 J/m² off (root mean square), but the 24 of a metal on a carbide, nitride or boride, mostly measured as liquid drops and then raised by 28% (the median by which the solid metals' calculated surface energies exceed their liquids' measured surface tensions), were 1.3 J/m² too high on average, and their differences hardly beat predicting none (1.15 against 1.26 J/m²). The work functions of 41 faces, nearly all of elements, were 0.31 eV off, and 0.11 eV too low on average. Works between other compounds, and the distance, are unchecked. About a fifth of the library was added after this comparison: most of its magnets, ordered alloys and semimetals, every crystal of over 24 atoms, and those with Pr, Nd or a noble gas.", "properties": {"work of separation": {"bar": "missed, with an error in a change of 1.18 J/m², against a bar of 0.45 and 1.44 for predicting no change", "least_change_taken_as_resolved": "1.45 J/m²"}, "contact potential": {"bar": "missed, with an error in a change of 0.41 eV, against a bar of 0.30 and 0.82 for predicting no change", "least_change_taken_as_resolved": "0.45 eV"}}}, "warnings": ["Nothing tests how far the two crystals would react in time, or whether this interface could be grown. Other faces, endings or oxygen contents can give very different values."], "caution": "Some of these results are doubtful; see the notes after them.", "substrate": {"formula": "LiTl", "space_group": "Pm-3m", "lattice_lengths_A": [3.43, 3.43, 3.43], "face": "(100)", "cells_in_the_ending": 1, "outer_planes_before_relaxing": "Li, Tl at 1.7 Å", "on_the_relaxed_bare_face": "each element's outermost atom lies at a depth of 0.0 Å for Li and 1.7 Å for Tl", "bare_work_function_eV": 2.9}, "film": {"formula": "Pd3Te2", "space_group": "Cmcm", "lattice_lengths_A": [3.875, 12.691, 7.969], "face": "(010)", "cells_in_the_ending": 1, "outer_planes_before_relaxing": "Pd₂, Te₂ at 1.1 Å, Pd₂ at 2.2 Å", "on_the_relaxed_bare_face": "each element's outermost atom lies at a depth of 0.0 Å for Pd and 0.8 Å for Te", "note": "The lattice lengths are the unstrained crystal's, and the bare levels the strained film's.", "bare_work_function_eV": 4.71}, "fit": "2 cells of Pd₃Te₂(010) on 5 of LiTl(100), with [001] along [012], in 58.8 Å² and 80 atoms; the film is strained by −1.0% and −3.8% in the plane and +3.0% along its normal", "values": {"work_of_separation_J_per_m2": 2.08, "shortest_distance_across_A": 2.51, "contact_potential_eV": 1.82}, "standard_errors": {}, "definitions": {"work_of_separation_J_per_m2": "The energy to part the interface into two relaxed slabs, with the film still strained.", "shortest_distance_across_A": "The shortest distance between an atom of the substrate and one of the film.", "contact_potential_eV": "The film's work function less the substrate's, on the bare faces that join."}, "search": ["the learned potential PET-MAD, with D3's dispersion, relaxed 48 placings of 6 pairs of endings, and has a work of separation of 2.08 J/m² for this one", "LiTl ends, before relaxing and in one cell of its face, in Li, Tl at 1.7 Å", "Pd₃Te₂ ends, before relaxing and in one cell of its face, in Pd₂, Te₂ at 1.1 Å, Pd₂ at 2.2 Å"], "other_endings": ["in the same DFT with LiTl ending in Tl, Li at 1.7 Å, which ranks 0.29 J/m² behind: contact potential +0.85 eV and work of separation 1.82 J/m², with a bare work function of 3.87 eV for LiTl and Pd–Tl nearest across (its joined cell's furthest atom, of Pd, moved 2.04 Å; less sure, for a rearranged joined cell)", "in the same DFT with Pd₃Te₂ ending in Te, Pd₂ at 1.2 Å, Pd at 2.9 Å (the cut goes through a plane of Te₂, and leaves it partly filled, with Te), which ranks 0.36 J/m² behind: contact potential +2.19 eV and work of separation 1.76 J/m², with a bare work function of 5.08 eV for Pd₃Te₂ and Pd–Li nearest across (its joined cell's furthest atom, of Li, moved 2.11 Å; less sure, for a rearranged joined cell and the start of a reaction or of mixing)"], "bonding": "shortest distance across 2.51 Å (Pd–Li, the film's atom first); contacts within 1.17 times their covalent radii and 0.7 Å of both atoms' shortest: Pd–Li 23.8 per nm² at 2.51–2.97 Å, Te–Li 11.9 per nm² at 2.71–2.94 Å, Pd–Tl 6.8 per nm² at 2.74–2.98 Å", "structure": {"cell_A": [[3.43, 6.86, 0.0], [-6.86, 3.43, 0.0], [0.0, 0.0, 38.4]], "symbols": "Tl Li Tl Li Tl Li Tl Li Tl Li Tl Li Tl Li Tl Li Tl Li Tl Li Tl Li Tl Li Tl Li Tl Li Tl Li Tl Li Tl Li Tl Li Tl Li Tl Li Pd Te Te Pd Pd Pd Te Te Pd Pd Pd Te Te Pd Pd Pd Te Te Pd Pd Pd Te Te Pd Pd Pd Te Te Pd Pd Pd Te Te Pd Pd Pd Te Te Pd Pd", "substrate_atoms": 40, "positions_from_the_learned_potential_A": [[-1.72, 5.13, 6.94], [-3.43, 3.43, 8.81], [-1.72, 5.14, 10.38], [-3.43, 3.43, 12.09], [-1.71, 5.14, 13.81], [-3.44, 3.46, 15.52], [-1.57, 4.93, 17.24], [-3.59, 3.55, 18.63], [-1.72, 8.56, 6.94], [-3.43, 6.85, 8.81], [-1.72, 8.57, 10.38], [-3.43, 6.86, 12.09], [-1.71, 8.57, 13.81], [-3.37, 6.75, 15.54], [-1.84, 8.68, 17.13], [-3.03, 6.67, 18.83], [-5.14, 5.13, 6.94], [-3.43, 10.28, 8.81], [-5.15, 5.14, 10.38], [0.0, 0.0, 12.09], [-5.14, 5.14, 13.81], [0.0, 0.11, 15.47], [-5.29, 5.24, 17.3], [-0.24, 0.23, 19.4], [1.71, 5.13, 6.94], [0.0, 3.43, 8.81], [1.71, 5.14, 10.38], [-0.0, 3.43, 12.09], [1.71, 5.14, 13.81], [-0.0, 3.38, 15.43], [1.82, 5.16, 17.1], [0.31, 3.7, 19.13], [-1.72, 1.7, 6.94], [0.0, 6.85, 8.81], [-1.72, 1.71, 10.38], [-0.0, 6.86, 12.09], [-1.71, 1.71, 13.81], [-0.04, 6.89, 15.52], [-1.67, 1.74, 17.34], [-0.1, 6.79, 18.61], [-0.71, 6.46, 31.46], [-1.56, 9.04, 31.27], [-3.28, 5.6, 31.28], [-2.42, 3.03, 30.64], [-1.35, 5.19, 29.13], [-0.08, 7.74, 29.12], [-2.43, 3.04, 27.98], [1.0, 5.61, 27.84], [-3.52, 5.14, 26.72], [-4.77, 2.65, 26.72], [-2.39, 7.32, 25.17], [0.22, 8.13, 24.65], [-1.55, 4.77, 24.63], [-0.64, 2.19, 24.16], [0.3, 4.49, 22.62], [1.87, 6.84, 22.5], [-0.31, 2.18, 21.43], [-0.61, 6.69, 21.27], [-1.78, 4.6, 20.21], [-2.45, 1.78, 20.08], [-4.14, 8.18, 31.46], [1.87, 7.33, 31.27], [0.15, 3.89, 31.28], [-5.85, 4.75, 30.64], [-4.78, 6.91, 29.13], [-3.51, 9.45, 29.12], [-5.86, 4.75, 27.98], [-2.43, 7.32, 27.84], [-0.09, 3.42, 26.72], [-1.34, 0.94, 26.72], [1.05, 5.57, 25.15], [-3.28, 9.89, 24.64], [-4.93, 6.46, 24.6], [-4.1, 3.83, 24.22], [-3.12, 6.01, 22.54], [-2.07, 8.55, 22.67], [-3.87, 3.56, 21.56], [-4.23, 8.07, 20.9], [-4.85, 5.42, 20.11], [-1.8, 8.77, 19.85]], "relaxed_positions_A": [[-1.72, 5.13, 6.94], [-3.43, 3.43, 8.81], [-1.72, 5.14, 10.38], [-3.43, 3.43, 12.09], [-1.71, 5.14, 13.81], [-3.45, 3.45, 15.65], [-1.56, 4.84, 17.47], [-3.63, 3.54, 18.85], [-1.72, 8.56, 6.94], [-3.43, 6.85, 8.81], [-1.72, 8.57, 10.38], [-3.43, 6.86, 12.09], [-1.71, 8.57, 13.81], [-3.36, 6.75, 15.64], [-1.85, 8.7, 17.32], [-3.01, 6.65, 19.02], [-5.14, 5.13, 6.94], [-3.43, 10.28, 8.81], [-5.15, 5.14, 10.38], [0.0, 0.0, 12.09], [-5.14, 5.14, 13.81], [0.03, 0.12, 15.55], [-5.28, 5.29, 17.52], [-0.22, 0.21, 19.64], [1.71, 5.13, 6.94], [0.0, 3.43, 8.81], [1.71, 5.14, 10.38], [0.0, 3.43, 12.09], [1.71, 5.14, 13.81], [-0.01, 3.37, 15.51], [1.84, 5.19, 17.25], [0.46, 3.87, 19.42], [-1.72, 1.7, 6.94], [0.0, 6.85, 8.81], [-1.72, 1.71, 10.38], [0.0, 6.86, 12.09], [-1.71, 1.71, 13.81], [-0.06, 6.88, 15.61], [-1.69, 1.75, 17.56], [-0.15, 6.81, 18.77], [-0.68, 6.45, 31.66], [-1.54, 9.03, 31.47], [-3.26, 5.6, 31.48], [-2.4, 3.03, 30.84], [-1.33, 5.19, 29.32], [-0.05, 7.73, 29.32], [-2.4, 3.03, 28.18], [1.03, 5.6, 28.04], [-3.49, 5.13, 26.92], [-4.75, 2.64, 26.91], [-2.4, 7.29, 25.37], [0.18, 8.14, 24.84], [-1.55, 4.73, 24.83], [-0.67, 2.16, 24.34], [0.35, 4.46, 22.82], [1.82, 6.85, 22.7], [-0.32, 2.2, 21.6], [-0.62, 6.6, 21.43], [-1.76, 4.47, 20.42], [-2.5, 1.74, 20.32], [-4.11, 8.17, 31.66], [1.89, 7.32, 31.47], [0.17, 3.88, 31.48], [-5.83, 4.74, 30.84], [-4.76, 6.9, 29.32], [-3.48, 9.45, 29.32], [-5.83, 4.74, 28.18], [-2.4, 7.32, 28.04], [-0.06, 3.42, 26.92], [-1.32, 0.93, 26.91], [1.02, 5.6, 25.34], [-3.29, 9.88, 24.81], [-4.95, 6.47, 24.83], [-4.12, 3.87, 24.43], [-3.11, 5.98, 22.75], [-2.02, 8.5, 22.88], [-3.92, 3.56, 21.78], [-4.18, 8.07, 21.12], [-4.82, 5.45, 20.32], [-1.79, 8.72, 20.05]], "largest_force_eV_per_A": 0.031}, "notes_on_the_results": {"warnings": ["The joined cell has rearranged, moving an atom of Pd in Pd₃Te₂ by 2.1 Å, and another search could end elsewhere."]}, "run_times": ["structure search with the learned potential PET-MAD and D3 (80 atoms): 212 s on 16 vCPUs (AMD EPYC).", "r²SCAN+rVV10 relaxation of a slab in our DFT code, 7 runs (40 to 80 atoms): 62 to 274 s each on 16 vCPUs (AMD EPYC, Intel Xeon).", "r²SCAN+rVV10 single point of a slab in our DFT code, 7 runs (40 to 80 atoms): 13 to 183 s each on 16 vCPUs (AMD EPYC, Intel Xeon)."]}